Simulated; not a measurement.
{"formula": "Tl3Ca2PaS6", "space_group": "C2/m", "property": "band gap", "method": {"name": "HSE06, without phonons or spin–orbit coupling, but for the values that name the coupling", "program": "our DFT code", "known_error": "In our three tests on gaps that end in an empty f level, HSE06 without spin–orbit coupling lay 0 to 1.1 eV above the measured optical gap."}, "notes": ["The change that spin–orbit coupling makes to the gap is from HSE06 made self-consistent with it.", "Coordinates of k are in the reciprocal axes of the conventional cell.", "The remaining notes are on the crystal's structure and ground state.", "Few compounds of Pa have been made, so a missing competing phase is likelier than usual."], "values": {"band_gap_eV": 2.55, "gap_type": "direct", "valence_top_at": "zone-boundary point k = (0, 0, 0.5)", "conduction_bottom_at": "zone-boundary point k = (0, 0, 0.5)", "least_direct_gap_eV": 2.55, "band_gap_with_spin_orbit_eV": 2.43, "gap_type_with_spin_orbit": "indirect", "least_direct_gap_with_spin_orbit_eV": 2.46}, "structure": {"cell": {"a": 7.016, "b": 12.118, "c": 7.759, "beta": 107.28}, "sites": [["Tl", "2a", 0, 0, 0], ["Tl", "4g", 0, 0.3296, 0], ["Ca", "4h", 0, 0.1661, 0.5], ["Pa", "2d", 0, 0.5, 0.5], ["S", "4i", 0.2562, 0, 0.7069], ["S", "8j", 0.2232, 0.3437, 0.7]], "relaxed_in": "r²SCAN+rVV10", "starting_structure": "a calculated one from the Alexandria database"}, "ground_state": {"method": "r²SCAN+rVV10", "program": "our DFT code", "energy_above_hull_meV_per_atom": 0, "band_gap_eV": 1.76, "band_gap_with_spin_orbit_eV": 1.63, "magnetic_order": "none"}, "repeats": [{"of": "relaxation and ground state", "report": ["VASP relaxed Tl₃Ca₂PaS₆ again in r²SCAN+rVV10, from our DFT code's structure but with its own starting spins, with VASP's own PAW files and energies of the elements. Our DFT code's values are in brackets.", "It has space group C2/m, with a = 7.016 Å (7.016 Å), b = 12.119 Å (12.118 Å), c = 7.761 Å (7.759 Å), β = 107.28° (107.28°), and no atom shifted by more than 0.002 Å within the cell.", "Formation energy: −1.578 eV per atom (−1.567).", "Volume: 26.26 Å³ per atom (26.25).", "Gap in HSE06: 2.59 eV (2.55).", "Gap in r²SCAN+rVV10: 1.77 eV (1.76).", "For the gap, VASP ran HSE06 on a coarse k-mesh. Its gap is corrected by the change in our DFT code's from that mesh to the ground state's, which is under 0.01 eV."], "run_times": {"this_calculation": ["The learned potential PET-OMat, finite-difference Hessian to precondition DFT's relaxation, 2 runs (12 atoms): 10 to 11 s each on 4 vCPUs (AMD EPYC).", "Our DFT code, HSE06 single point with band energies (12 atoms, 8 k-points, bands at 1 k-point): 32 s on 16 vCPUs (Intel Xeon)."]}}], "run_times": {"this_property": ["Our DFT code, HSE06 single point with band energies (12 atoms, 30 k-points, bands at 6 k-points): 2.4 min on 16 vCPUs (Intel Xeon).", "Our DFT code, HSE06 single point (12 atoms, 18 k-points): 19 s on 16 vCPUs (AMD EPYC).", "Our DFT code, HSE06+SOC single point (12 atoms, 18 k-points): 4.7 min on 16 vCPUs (AMD EPYC).", "Together these used 2.0 vCPU-hours."]}}